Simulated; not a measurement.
{"formula": "C2H10Cl2N2O", "space_group": "P2_1/c", "property": "effective masses", "method": {"name": "r²SCAN+rVV10 without spin–orbit coupling or phonons, as the bare bands' conductivity masses, averaged over each edge's carriers at 300 K", "program": "The DFT code and BoltzTraP2 26.3.1"}, "notes": ["A carrier's mass is the harmonic mean over directions.", "The distance to the next band is the least at one k-point, among the states within 0.1 eV of the edge.", "Values are capped at 50 mₑ. A heavier mass is only rough, and the interpolation's noise can make it far too light.", "The remaining notes are on the crystal's structure and ground state.", "In a crystal of molecules, the gap in r²SCAN+rVV10 was typically 35 to 45% narrower than by G₀W₀ in our tests."], "caution": "Some of these results are doubtful; see the notes after them.", "values": {"electron_mass_mₑ": 1.5, "electron_masses_by_direction_mₑ": {"along b": 1.1, "at 23° from [101]": 1.3, "at 5° from [10−1]": 3.8}, "electron_density_of_states_mass_mₑ": 2.0, "effective_density_of_conduction_states_at_300_K_per_cm3": 7.1e+19, "conduction_bottom_at": "Γ", "distance_to_the_next_conduction_band_eV": 0.42, "hole_mass_mₑ": 5.7, "hole_masses_by_direction_mₑ": {"along c": 2.6, "along b": 7.1, "normal to the bc plane": "over 50"}, "hole_density_of_states_mass_mₑ": 6.8, "effective_density_of_valence_states_at_300_K_per_cm3": 4.5e+20, "valence_top_at": "Γ", "distance_to_the_next_valence_band_eV": 0.0}, "structure": {"cell": {"a": 10.188, "b": 8.414, "c": 7.427, "beta": 103.14}, "sites": [["C", "4e", 0.1961, 0.0381, 0.0726], ["C", "4e", 0.2822, 0.1146, 0.9562], ["H", "4e", 0.1168, 0.1191, 0.0919], ["H", "4e", 0.1243, 0.0199, 0.3937], ["H", "4e", 0.1394, 0.6661, 0.8085], ["H", "4e", 0.1515, 0.5719, 0.5088], ["H", "4e", 0.2202, 0.1213, 0.8156], ["H", "4e", 0.2565, 0.6019, 1.0022], ["H", "4e", 0.3262, 0.0946, 0.3335], ["H", "4e", 0.3476, 0.5945, 0.7483], ["H", "4e", 0.3709, 0.0426, 0.9518], ["H", "4e", 0.4101, 0.2343, 0.6013], ["O", "4e", 0.3207, 0.2277, 0.5177], ["N", "4e", 0.1943, 0.5673, 0.8762], ["N", "4e", 0.2784, 0.5042, 0.7606], ["Cl", "4e", 0.0353, 0.6719, 0.1497], ["Cl", "4e", 0.4235, 0.6889, 0.1922]], "relaxed_in": "r²SCAN+rVV10", "starting_structure": "a measured one from the Crystallography Open Database"}, "ground_state": {"method": "r²SCAN+rVV10", "program": "dft", "energy_above_hull_meV_per_atom": 221, "magnetic_order": "none"}, "notes_on_the_results": {"notes": ["Holes, whose edge lies at Γ: 2.61 mₑ along c, 7.13 along b and 140 normal to the bc plane, with a harmonic mean of 5.66. Their density-of-states mass, with all bands and valleys, is 6.84 mₑ. At the edge's own wavevector, the next band lies 0.05 eV lower. Among the states within 0.1 eV of the edge, that vertical distance falls to zero."], "on_the_method": {"known_error": "We have no test on crystals of molecules or on bands as narrow as its holes', whose masses depend strongly on the functional, and whose real carriers often hop as small polarons."}}, "run_times": {"this_property": ["r²SCAN+rVV10 single point with band energies, 6 runs (68 atoms, 18 k-points): from 15 s (bands at 32 k-points) to 84 s (bands at 320 k-points) on 16 vCPUs, summing to 3.5 min.", "BoltzTraP2, band interpolation and Boltzmann transport (68 atoms, 13 bands, 455 irreducible k-points): 12 s on 4 vCPUs (AMD EPYC).", "Together these used 56 vCPU-minutes."]}}